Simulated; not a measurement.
{"formula": "LiH", "space_group": "Fm-3m", "property": "a calculation that gave no result", "of": "the optical frequencies, with the atoms that move in each", "method": {"name": "lattice dynamics at Γ, starting from the crystal as relaxed in SCAN", "program": "VASP 6.6.1", "in_general": "The harmonic frequencies at the zone centre of the primitive cell are calculated in the ground state's own method and magnetic order, for a metal or an insulator. They leave out the longitudinal shift, anharmonicity and the rest of the zone, so they can't show that a crystal is stable. Against 15 or more crystals' measurements, r²SCAN's and HSE06's highest frequency was typically 2 or 3% off, more if soft. Our DFT code gives the force constants, or VASP the forces on displaced atoms, from which our own scripts take them. The scripts impose the crystal's symmetry and the acoustic sum rule, and find the modes."}, "notes": ["Its times may leave out other runs that it had begun."], "structure": {"cell": {"a": 4.009}, "sites": [["Li", "4a", 0, 0, 0], ["H", "4b", 0.5, 0.5, 0.5]], "relaxed_in": "SCAN", "starting_structure": "a measured one, of the deuterated compound, from the Crystallography Open Database"}, "notes_on_the_results": {"notes": ["VASP's forces in the displaced cells contradict one another, since two force constants that have to be equal differ by 0.8 eV/Å²."]}, "run_times": {"this_calculation": ["VASP, SCAN forces in one displaced cell for Γ phonons, 4 runs (2 atoms, 8×8×8 k-mesh): 16 to 33 s each on 16 vCPUs, summing to 94 s."]}}